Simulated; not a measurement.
{"formula": "C10H11CoNO8", "space_group": "P2_1", "property": "magnetic ground state among collinear orders", "method": {"name": "r²SCAN+rVV10", "program": "dft", "known_error": "On insulators without a U in our tests, it told rightly whether a magnet has a net moment or is an antiferromagnet in 124 of 135, missed measured ordered moments by 0.4 μB on average, and gave an order to 9 of 22 that really have none. Its competing phases and elements may have used one too. Put on one zero, their energies agreed within 0.13 meV per atom in nine of ten, but about one magnetic run in fifty ended in another state."}, "notes": ["The moments are spins alone, and a site's is that within a sphere whose radius is about 0.4 of its atom's shortest bond.", "A label such as O3 counts that element's sites, in the structure's order.", "Without a U, the gap in r²SCAN+rVV10 of a compound with moments on an open d shell can be several times too narrow."], "caution": "Some of these results are doubtful; see the notes after them.", "values": {"magnetic_order": "antiferromagnetic", "kind_of_order_is_decided_in_this_method": false, "net_moment_μB_per_formula_unit": 0.0, "site_moments_μB": {"Co": [2.54, -2.54], "O3": [0.05, -0.05], "O7": [0.03, -0.03]}, "list_of_orders": [{"order": "the ground state's order (spins opposed in none of the Co–Co pairs at 4.90 Å, all at 7.37 Å and all at 7.71 Å)", "energy_meV_per_magnetic_atom": -0.1}, {"order": "spins opposed in none of the Co–Co pairs at 4.90 Å, half at 7.37 Å and half at 7.71 Å", "energy_meV_per_magnetic_atom": -0.1}, {"order": "spins opposed in none of the Co–Co pairs at 4.90 Å, none at 7.37 Å and all at 7.71 Å", "energy_meV_per_magnetic_atom": -0.1}, {"order": "spins opposed in none of the Co–Co pairs at 4.90 Å, all at 7.37 Å and none at 7.71 Å", "energy_meV_per_magnetic_atom": 0.0}, {"order": "parallel spins", "energy_meV_per_magnetic_atom": 0}, {"order": "spins opposed in all of the Co–Co pairs at 4.90 Å, none at 7.37 Å and all at 7.71 Å", "energy_meV_per_magnetic_atom": 2.2}]}, "structure": {"cell": {"a": 4.899, "b": 10.071, "c": 10.886, "beta": 94.09}, "sites": [["N", "2a", 0.2029, -0.0002, 0.2796], ["H", "2a", 0.0038, -0.015, 0.2475], ["H", "2a", 0.0181, 0.0967, 0.0627], ["H", "2a", 0.0552, 0.9553, 0.4499], ["H", "2a", 0.0896, 0.2478, 0.6315], ["H", "2a", 0.0389, 0.6213, 0.3134], ["H", "2a", 0.1784, 0.3662, 0.3872], ["H", "2a", 0.2372, 0.1061, 0.4498], ["H", "2a", 0.3377, 0.0745, 0.805], ["H", "2a", 0.354, 0.6463, 0.6427], ["H", "2a", 0.389, 0.9069, 0.9541], ["H", "2a", 0.4799, 0.5608, 0.3049], ["Co", "2a", 0.3622, 0.8037, 0.2347], ["C", "2a", 0.1149, 0.8603, 0.738], ["C", "2a", 0.1668, 0.304, 0.9238], ["C", "2a", 0.2006, 0.1461, 0.1024], ["C", "2a", 0.2325, 0.0044, 0.4147], ["C", "2a", 0.3068, 0.2537, 0.041], ["C", "2a", 0.3213, 0.1061, 0.2165], ["C", "2a", 0.346, 0.7815, 0.794], ["C", "2a", 0.4486, 0.6727, 0.7324], ["C", "2a", 0.4671, 0.822, 0.9071], ["C", "2a", 0.5161, 0.4293, 0.5339], ["O", "2a", 0.0113, 0.3083, 0.3608], ["O", "2a", 0.0478, 0.9683, 0.7805], ["O", "2a", 0.0827, 0.7756, 0.0957], ["O", "2a", 0.0842, 0.7056, 0.3541], ["O", "2a", 0.3007, 0.3742, 0.852], ["O", "2a", 0.4262, 0.4521, 0.4249], ["O", "2a", 0.4103, 0.3461, 0.6029], ["O", "2a", 0.5069, 0.6149, 0.2318]], "relaxed_in": "r²SCAN+rVV10", "starting_structure": "a measured one from the Crystallography Open Database"}, "ground_state": {"method": "r²SCAN+rVV10", "program": "dft", "energy_above_hull_meV_per_atom": 137}, "notes_on_the_results": {"notes": ["By their coarse meshes of k-points, the list's energies can be several meV off.", "The magnetic order is undecided, since the lowest states are too close to rank with confidence. One of them has a net moment of 3.0 μB per formula unit, and the values are for another. Spins are parallel out to 4.90 Å, and opposed in all of the Co–Co pairs at 7.37 Å and in all at 7.71 Å. The spins form alternating (001) layers, 5.1 to 5.8 Å apart.", "This is the lowest state found from 11 collinear starts. The list's distances and energies, per Co, are from rougher runs with fewer k-points, on the structure relaxed from parallel spins. With the full k-points, and relaxed only where that promised a gain, this state lies 0.1 meV per Co below parallel spins. Relaxing this order promised next to no gain, so its structure is the one to which the parallel start relaxed. In the rougher runs, an opposed order at +2.4 meV per Co has a gap in r²SCAN+rVV10 that is 0.07 eV wider than parallel spins'. The list leaves out further states, from +2.2 up."]}}